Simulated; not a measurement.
{"formula": "CuCr4O12", "space_group": "C2", "property": "orbital make-up of the electronic states", "method": {"name": "r²SCAN+U (U = 3 eV on Cu and 1 eV on Cr), with Löwdin's projections of the states", "program": "our DFT code", "known_error": "In our tests on eleven compounds of Cr to Ni, VASP's U, which acts on other orbitals than our DFT code's, gave the d states 1 to 9 points more of the valence edge, in one made the lowest empty state another band's, and moved the d states' centre up by up to 0.4 eV and the anion's p down by up to 0.6 in the five where those were compared, while another choice of orbitals often changes a share by 10 to 60% of itself."}, "notes": ["Our DFT code projects the states on free atoms' orbitals, made orthogonal by Löwdin's method, and our own script averages over energy, so counts and shares are approximate.", "A shell's centre is the mean energy of the middle 80% of its filled states, over all its element's atoms, and its marks are the means around their 10% and 90% points. Its count includes its share of the bonds, so a formally empty shell has one too.", "What a shell has below the lowest energy that is counted, as in the 2s bands of N, O and F, is left out, so its count can be short.", "Energies are from the Fermi level, and states are counted down to −12 eV. A shell may have gaps between its marks, so its centre is a mean and needn't be a level. Weight in a distant band can pull a mark far out, and the centre too.", "The U lowers the filled states of the shell that it acts on and raises the empty ones, so these figures depend on its size.", "Densities of states are of both spins, and are converged to about 5%, except beside narrow peaks and in dips. Those at the Fermi level are averaged over about 0.1 eV, so beside a steep edge they take in its tail.", "The rest of the states lies in shells that aren't named, such as most elements' outer s, or in no orbital, as between the atoms. Most metals' empty p shells aren't projected on, so their neighbours' counts and shares take in part of that weight.", "The remaining notes are on the crystal's structure and ground state.", "r²SCAN+U can choose the wrong magnetic order, or give one to a crystal that really has none."], "caution": "Some of these results are doubtful; see the notes after them.", "values": {"filled_shells": {"Cu 3d": {"electrons_per_atom": 9.2, "centre_eV": -3.71, "lower_mark_eV": -6.0, "upper_mark_eV": -1.9}, "Cr 3d": {"electrons_per_atom": 3.9, "centre_eV": -5.06, "lower_mark_eV": -6.4, "upper_mark_eV": -2.3}, "O 2p": {"electrons_per_atom": 4.6, "centre_eV": -3.98, "lower_mark_eV": -6.1, "upper_mark_eV": -2.0}}, "states_at_the_fermi_level_per_eV_per_atom": 0.038, "mean_states_per_eV_per_atom_in_ranges_from_the_fermi_level": {"−1.5 to 0 eV": 0.078, "−0.3 to 0 eV": 0.21, "0 to 0.3 eV": 0.026, "0 to 1.5 eV": 0.35}, "shares_at_the_fermi_level_percent": {"O 2p": 47, "Cr 3d": 45, "Cu 3d": 4, "the rest": 4}, "states_at_the_fermi_level_per_eV_per_atom_of_its_element": {"Cu 3d": 0.027, "Cr 3d": 0.071, "O 2p": 0.025}}, "structure": {"cell": {"a": 9.843, "b": 8.762, "c": 5.66, "beta": 107.18}, "sites": [["Cu", "2a", 0, 0.0063, 0], ["Cr", "4c", 0.2023, 0.4957, 0.4851], ["Cr", "4c", 0.2066, 0.6876, 0.9796], ["O", "4c", 0.1231, 0.1769, 0.9511], ["O", "4c", 0.1298, 0.9914, 0.405], ["O", "4c", 0.1349, 0.583, 0.7008], ["O", "4c", 0.1429, 0.8601, 0.9515], ["O", "4c", 0.1462, 0.3266, 0.4507], ["O", "4c", 0.1481, 0.587, 0.2027]], "relaxed_in": "r²SCAN+U (U = 3 eV on Cu and 1 eV on Cr)", "starting_structure": "a calculated one from the Alexandria database"}, "ground_state": {"method": "r²SCAN+U", "program": "our DFT code", "energy_above_hull_meV_per_atom": 106, "magnetic_order": "ferrimagnetic"}, "notes_on_the_results": {"notes": ["Averaged over about 0.1 eV, the curve that gives the ranges' means has 0.102 at its own Fermi level, so the figures at the Fermi level depend much on how the states are smeared and sampled.", "Within 1.5 eV of the Fermi level the density of states, per eV and atom and averaged over about 0.1 eV, is highest (0.92) at +1.30 eV. Unaveraged, it is under 0.002, as in a gap or a very light band, from about −1.54 to −0.64 eV.", "The remaining notes are on the crystal's structure and ground state.", "The electrons with a U may settle in several states, and this is the lowest that a search found in this cell.", "The crystal comes out as a metal with its U, which suits insulators: a U favours moments, and an order of charges or orbitals that would open a gap can be missed."]}, "run_times": {"this_property": ["Our DFT code, r²SCAN+U single point with density of states (17 atoms, 252 k-points, 1,200-point k-mesh for the density of states, spin-polarised): 3.3 min on 16 vCPUs (AMD EPYC)."]}}